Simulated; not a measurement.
{"title": "The residual resistivity of amorphous Ti72W18N10", "composition, at.%": {"Ti": 72.1, "W": 17.9, "N": 10.0}, "series": ["The residual resistivity of amorphous Ti–W–N with Ti:W about 4:1", "The residual resistivity of amorphous Ti–W–N with about 10 at.% N"], "method": "The Kubo–Greenwood formula, summed by our own script on the levels and velocities of plane-wave PAW DFT in VASP 6.6.1, in r²SCAN, PBEsol and LDA, all on structures that PBEsol relaxed at 520 eV on 2×2×2 k-points. Each method has one self-consistent run on each cell, on 8 other inequivalent k-points, at 400 eV, with a Gaussian smearing of 0.1 eV and the PBE PAW datasets N, Ti_pv and W. The runs have no spin, and no moments were tried. A periodic cell conducts perfectly by itself, so each one's conductivity, as a mean over directions, was summed with an added scattering rate η of 0.1 to 0.5 eV (a Lorentzian's half width), and fitted to 1/(ρ + aη) + cη. The result is the cells' mean ρ, and the extrapolation is our own. The atoms are at rest, so it leaves out phonons, as well as grain boundaries, surfaces, spin–orbit coupling and localisation beyond the cell.", "structures found by": "Three glasses of 140 atoms in a cube were quenched on the learned potential PET-MAD-XS, which has no spin, with every mass set to 40 u. Each random packing was held at 4200 K for 4 ps, cooled to 1260 K at a fixed volume, in 5 or 20 ps, and then further at zero pressure. The learned potential PET-MAD relaxed its atoms, and PBEsol then relaxed those and its volume. That is a far faster quench than any real one, and a deposited film may be less dense, differently ordered, partly crystalline or of several phases.", "our tests": "We haven't tested the size of the glass's cell, or the speed of its quench.", "lab check": "This method missed its lab check on glasses. r²SCAN (or PBEsol, for one with moments) was off by a factor of 1.5 on average, where our limit for passing is 1.35, against the measured resistivities of 14 amorphous alloys of transition metals with Si, Al or N. It was too low for 12 of them, and sevenfold too low for the richest in Si. It also put two of Ti with Si in the wrong order, among three pairs that differ only in composition. All were of two elements, only one had N, and none had Cu, Ru, Rh, Ir, B, C, O or two transition metals.", "results": {"r²SCAN": {"the residual resistivity, in µΩ·cm": 166, "the same from each cell alone, µΩ·cm": [168, 172, 159], "the same from η of 0.2 to 0.6 eV, µΩ·cm": 165, "states at the Fermi level, per eV and atom": 0.97}, "PBEsol": {"the residual resistivity, in µΩ·cm": 151, "the same from each cell alone, µΩ·cm": [153, 156, 146], "the same from η of 0.2 to 0.6 eV, µΩ·cm": 150, "states at the Fermi level, per eV and atom": 1.1}, "LDA": {"the residual resistivity, in µΩ·cm": 147, "the same from each cell alone, µΩ·cm": [148, 151, 142], "the same from η of 0.2 to 0.6 eV, µΩ·cm": 146, "states at the Fermi level, per eV and atom": 1.1}}, "the methods' range, as % of their mean": 12, "each element's rough share of the states at the Fermi level within the atoms' spheres, in r²SCAN, %": {"Ti": 83, "W": 16, "N": 0}, "the relaxed cells, in PBEsol": {"density, g/cm³": 7.47, "shortest and typical distance from an atom of the first element to the nearest of the second, Å": {"N–N": [2.75, 3.38], "N–W": [2.02, 3.47], "N–Ti": [1.94, 2.02], "W–W": [2.45, 2.6], "W–Ti": [2.4, 2.6], "Ti–Ti": [2.27, 2.65]}}, "the first cell": {"vectors, Å": [[12.898, 0.0, 0.0], [0.0, 12.898, 0.0], [0.0, 0.0, 12.898]], "atoms, Å": [["N", 12.62, 5.64, 3.76], ["N", 6.25, 10.09, 9.62], ["N", 9.9, 11.66, 12.06], ["N", 3.11, 4.03, 3.49], ["N", 5.56, 2.44, 0.97], ["N", 3.62, 6.31, 8.18], ["N", 6.94, 2.82, 9.21], ["N", 7.72, 6.26, 4.62], ["N", 7.29, 1.82, 6.36], ["N", 6.65, 11.77, 6.06], ["N", 7.37, 6.49, 9.89], ["N", 4.73, 5.23, 10.89], ["N", 5.78, 7.41, 12.44], ["N", 9.86, 0.61, 9.0], ["Ti", 6.6, 1.15, 2.27], ["Ti", 4.22, 0.24, 3.81], ["Ti", 0.24, 4.95, 7.87], ["Ti", 6.6, 2.53, 4.53], ["Ti", 8.05, 7.31, 2.87], ["Ti", 1.37, 1.22, 4.4], ["Ti", 8.93, 2.85, 5.73], ["Ti", 11.46, 6.02, 12.58], ["Ti", 5.75, 11.75, 1.34], ["Ti", 2.9, 11.08, 0.76], ["Ti", 0.16, 6.94, 10.12], ["Ti", 8.99, 9.86, 11.8], ["Ti", 6.66, 5.66, 11.64], ["Ti", 8.93, 9.67, 4.06], ["Ti", 5.66, 0.6, 6.41], ["Ti", 12.34, 2.89, 5.85], ["Ti", 8.54, 12.49, 0.49], ["Ti", 5.92, 5.42, 4.38], ["Ti", 5.46, 6.13, 9.1], ["Ti", 7.5, 8.03, 0.2], ["Ti", 7.92, 7.44, 8.14], ["Ti", 0.17, 0.03, 6.37], ["Ti", 1.03, 7.18, 3.49], ["Ti", 6.76, 11.67, 3.97], ["Ti", 10.39, 3.96, 1.73], ["Ti", 11.1, 4.32, 4.28], ["Ti", 10.65, 1.12, 7.19], ["Ti", 1.36, 6.23, 12.62], ["Ti", 6.23, 3.23, 7.38], ["Ti", 6.71, 11.72, 8.23], ["Ti", 2.21, 2.69, 2.23], ["Ti", 2.0, 6.57, 6.85], ["Ti", 12.32, 10.79, 7.89], ["Ti", 4.62, 3.97, 12.71], ["Ti", 3.79, 2.76, 5.01], ["Ti", 3.01, 8.03, 9.13], ["Ti", 4.01, 6.84, 11.86], ["Ti", 4.21, 10.04, 10.3], ["Ti", 11.83, 0.0, 9.38], ["Ti", 8.85, 12.62, 10.54], ["Ti", 3.37, 1.37, 10.88], ["Ti", 4.69, 7.04, 6.57], ["Ti", 9.54, 6.96, 5.22], ["Ti", 7.76, 2.54, 11.03], ["Ti", 0.19, 8.24, 7.79], ["Ti", 3.99, 1.08, 1.03], ["Ti", 7.87, 10.19, 6.45], ["Ti", 2.02, 8.96, 11.95], ["Ti", 8.32, 0.1, 5.74], ["Ti", 1.23, 4.35, 4.41], ["Ti", 4.85, 10.71, 5.79], ["Ti", 6.48, 8.26, 10.57], ["Ti", 0.11, 4.89, 1.83], ["Ti", 2.03, 3.43, 12.35], ["Ti", 5.1, 3.5, 9.99], ["Ti", 2.83, 5.44, 9.9], ["Ti", 3.71, 4.49, 7.29], ["Ti", 7.65, 5.4, 6.48], ["Ti", 12.54, 2.42, 2.71], ["Ti", 0.01, 8.16, 1.11], ["Ti", 5.02, 9.26, 0.13], ["Ti", 4.86, 3.5, 2.55], ["Ti", 1.67, 11.83, 10.98], ["Ti", 3.3, 5.78, 4.6], ["Ti", 6.23, 1.17, 12.38], ["Ti", 2.93, 8.21, 1.64], ["Ti", 1.64, 0.37, 8.71], ["Ti", 0.29, 11.01, 0.36], ["Ti", 7.23, 3.67, 0.97], ["Ti", 10.78, 10.76, 0.89], ["Ti", 10.96, 6.51, 2.83], ["Ti", 10.54, 6.61, 7.84], ["Ti", 12.11, 2.9, 12.88], ["Ti", 11.84, 8.7, 11.78], ["Ti", 8.18, 1.48, 8.22], ["Ti", 11.27, 0.23, 12.12], ["Ti", 10.33, 4.08, 7.33], ["Ti", 9.51, 4.31, 11.82], ["Ti", 2.99, 5.38, 1.88], ["Ti", 8.08, 4.63, 9.23], ["Ti", 11.28, 10.88, 10.74], ["Ti", 1.23, 0.83, 0.27], ["Ti", 0.12, 4.33, 10.78], ["Ti", 11.36, 0.52, 1.67], ["Ti", 8.39, 4.65, 3.53], ["Ti", 9.32, 1.99, 0.36], ["Ti", 10.62, 11.4, 5.57], ["Ti", 5.61, 9.13, 8.0], ["Ti", 2.36, 10.4, 7.57], ["Ti", 12.3, 6.58, 5.55], ["Ti", 5.64, 6.31, 1.4], ["Ti", 12.32, 11.8, 3.56], ["Ti", 9.18, 7.02, 10.85], ["Ti", 10.45, 2.28, 10.07], ["Ti", 6.23, 9.28, 2.74], ["Ti", 2.75, 8.7, 5.27], ["Ti", 6.84, 8.0, 5.28], ["Ti", 10.94, 1.09, 4.54], ["Ti", 0.05, 9.52, 5.47], ["Ti", 6.59, 11.11, 11.31], ["Ti", 11.4, 9.12, 3.31], ["W", 10.43, 9.04, 6.75], ["W", 10.79, 8.75, 9.29], ["W", 1.1, 9.83, 2.85], ["W", 8.93, 1.92, 3.11], ["W", 3.96, 10.49, 3.18], ["W", 10.92, 4.95, 9.66], ["W", 0.85, 9.62, 9.84], ["W", 10.06, 8.16, 0.85], ["W", 5.91, 0.94, 9.63], ["W", 1.72, 2.55, 6.73], ["W", 3.0, 0.12, 6.34], ["W", 8.77, 5.9, 0.79], ["W", 8.23, 10.18, 1.56], ["W", 1.71, 12.59, 2.42], ["W", 3.92, 1.92, 8.03], ["W", 9.37, 12.22, 3.11], ["W", 4.6, 7.67, 3.62], ["W", 0.48, 1.57, 10.9], ["W", 4.06, 12.21, 8.76], ["W", 9.62, 11.64, 8.06], ["W", 12.54, 2.49, 8.49], ["W", 8.33, 9.8, 9.26], ["W", 2.06, 11.33, 4.78], ["W", 4.38, 12.17, 11.75], ["W", 2.1, 3.15, 9.4]]}, "notes_on_the_results": {"doubts": ["A glass began to crystallise in its first quench, and was cooled again faster."]}, "run_times": ["melting and quenching, on the learned potential PET-MAD-XS, 3 runs (140 atoms): 1,044 to 1,207 s each on 4 vCPUs (Intel Xeon).", "relaxations with the learned potential PET-MAD, and not DFT, 3 runs (140 atoms): 39 to 52 s each on 4 vCPUs (AMD EPYC).", "PBEsol relaxation, in VASP, 4 runs (140 atoms): 616 to 6,817 s each on 32 vCPUs (AMD EPYC, Intel Xeon).", "r²SCAN single point with optical matrix elements, in VASP, 3 runs (140 atoms): 1,946 to 2,196 s each on 32 vCPUs (AMD EPYC, Intel Xeon).", "PBEsol single point with optical matrix elements, in VASP, 3 runs (140 atoms): 1,229 to 1,853 s each on 32 vCPUs (AMD EPYC).", "LDA single point with optical matrix elements, in VASP, 3 runs (140 atoms): 1,125 to 2,103 s each on 32 vCPUs (AMD EPYC)."]}